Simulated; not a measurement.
{"material": "amorphous SiO₂/largely crystalline HfO₂ with an oxide layer of 50% Sc and 50% Te", "family": "dipole layers between amorphous silica and largely crystalline hafnia", "design": {"dopant": "Sc", "codopant": "Te", "share": 50}, "added_cations_1e14_per_cm2": {"Sc": 3.63, "Te": 3.63}, "method": "Learned potentials made this structure. NEP89 quenched the two films, and PET-MAD relaxed them, and then, with every mass set to 25 u, melted the middle of the stack at 5000 K, held it at 3200 K for 4.5 ps, cooled it to 1400 K in 9 ps and then to 100 K, and relaxed it. r²SCAN at 500 eV (PAW, Γ point, dipole correction) then relaxed it for up to 12 steps, towards 0.12 eV/Å. Atoms tagged 0 stayed where the potentials put them, and those tagged 2 moved as one body. The undoped stacks' and crystalline oxides' values were calculated beforehand in the DFT code, with the same PAW files. A threshold shift is the vacuum step of a blank, which is the same stack with a layer of HfO₂, less this stack's.", "check_against_measurements": "This method missed its check: for six elements, differences between mean shifts were 0.32 V off, where 0.25 was allowed and predicting no change gives 0.44. That supports a large change's direction, and not its size. The other quantities are unchecked. Measured with Sc alone, in other stacks: −0.05 V for a whole film of its oxide, with fixed charge taken out (Adachi et al., ECS Transactions 11(4), 157, 2007). No measured shift was compared for Te.", "limits": "There is no silicon channel, gate metal or fixed charge, and the layer was put at the interface by hand. The potentials have no explicit long-range electrostatics. PET-MAD's energies favour large dipoles more than r²SCAN's do, so it probably exaggerates differences between layers. The slab's free faces can set its gap. The melt's height is fixed by an assumed volume for each oxide, which the added thickness mostly repeats.", "note": "This is one small glass. Its step scatters from glass to glass by 0.6 to 1.2 V, depending on the layer, so only the mean of many is a prediction. A state's shares are as the DFT code divides it among the atoms, and another division would give other shares.", "zero_of_the_shifts": "The blank only adds HfO₂ to HfO₂, which should shift nothing, yet its vacuum step lies 0.26 ± 0.05 V from that of the stack with no layer, for an unknown cause. So the zero of these shifts is unsure by about that much, and those from the blank were mostly more negative than the measured ones.", "threshold_shift_of_all_cells_V": {"mean": -0.511, "standard_error": 0.065, "cells": 126, "mean_from_the_stack_with_no_layer": -0.248}, "r2SCAN": {"vacuum_step_hafnia_less_silica_eV": -0.944, "slab_gap_eV": 3.855, "highest_filled_state_shares": {"Si": 0.0, "O": 0.95, "Hf": 0.05, "Sc": 0.0, "Te": 0.0}, "lowest_empty_state_shares": {"Si": 0.01, "O": 0.42, "Hf": 0.05, "Sc": 0.06, "Te": 0.46}, "threshold_shift_V": -0.449, "largest_force_left_eV_per_angstrom": 0.106, "dopants": {"Sc": {"effective_coordination_number": 5.43, "oxygen_bond_angstrom": 2.097, "share_of_its_oxygens_on_Si": 0.09, "share_of_its_oxygens_on_Hf": 0.73}, "Te": {"effective_coordination_number": 3.07, "oxygen_bond_angstrom": 1.888, "share_of_its_oxygens_on_Si": 0.0, "share_of_its_oxygens_on_Hf": 0.69}}, "Si_O_Si_bridges": 47, "oxygens_on_one_Si": 2, "O_O_bonds": 0}, "structure_from_the_learned_potentials": {"cell_angstrom": [10.5, 10.5, 29.0], "elements": "Si O O O O O O O O O Si Si O Si O O O O O Si O O Si Si Si O O Si O O O O O Si Si Si Si O O O Si O Si O O Si O Si O O O O O O O Si Si O O Si O Si Si O O Si O O O O O Si Hf Hf O Hf Hf O O O Hf O Hf O O O O O O O O O O O Hf Hf O O O O O O O O O O O Hf O O O Hf O Hf Hf O Hf O O Hf O Hf Hf O O Hf O O Hf O O Hf Hf O Hf O O O Hf O Hf O O Hf O Sc Sc O O Te O O O O Sc Te Te O O O Te O O O O Sc", "tags": "0100100000001111101000011001101000111101010101101010101100100110000111101112121222122222222111221122211212211212121112121222111221112121111212211111111111111111111111", "positions_angstrom": [[1.001, 0.464, 6.055], [0.727, 9.176, 9.778], [0.733, 9.462, 5.428], [10.414, 1.648, 5.713], [2.629, 8.97, 11.635], [9.079, 9.995, 8.392], [3.467, 5.588, 7.267], [7.79, 6.24, 5.067], [2.524, 7.428, 5.442], [0.857, 7.606, 7.38], [3.625, 1.691, 6.518], [9.263, 5.832, 5.649], [8.86, 1.605, 12.202], [4.078, 9.566, 11.385], [6.235, 1.864, 12.154], [7.487, 4.042, 11.934], [5.214, 4.938, 10.724], [1.061, 4.887, 7.616], [0.241, 10.096, 12.181], [0.24, 6.236, 8.009], [2.949, 3.075, 7.005], [9.174, 3.035, 7.746], [0.988, 7.881, 5.777], [6.845, 5.112, 10.871], [3.631, 4.499, 10.813], [4.939, 6.402, 5.118], [7.831, 2.153, 5.689], [10.409, 1.156, 11.728], [0.352, 6.199, 9.626], [4.55, 7.909, 7.199], [4.884, 1.826, 9.945], [6.599, 3.22, 7.746], [0.977, 0.293, 7.66], [2.572, 4.368, 7.879], [7.643, 2.451, 11.563], [0.065, 10.417, 8.959], [0.862, 5.954, 11.186], [7.415, 9.033, 10.269], [10.41, 6.859, 5.057], [10.444, 6.841, 19.833], [3.802, 6.824, 6.234], [7.825, 2.326, 9.956], [9.294, 2.764, 6.123], [7.672, 4.825, 9.484], [5.089, 1.95, 5.851], [6.367, 7.906, 10.813], [3.029, 4.041, 9.383], [7.906, 3.385, 8.724], [0.855, 2.177, 12.473], [3.947, 0.714, 7.752], [1.964, 6.589, 18.422], [9.305, 6.053, 7.274], [10.464, 1.114, 10.073], [6.349, 5.993, 7.229], [0.031, 4.876, 11.984], [4.711, 1.896, 11.556], [7.565, 9.588, 8.722], [6.233, 4.165, 5.292], [0.638, 7.443, 11.834], [6.339, 5.727, 5.622], [6.504, 0.295, 8.497], [4.964, 0.543, 8.96], [1.029, 8.922, 11.358], [2.498, 0.951, 5.607], [7.126, 8.416, 7.704], [6.422, 2.822, 6.159], [9.533, 4.225, 5.397], [7.102, 6.61, 11.468], [5.621, 7.274, 9.513], [3.788, 3.206, 11.842], [4.396, 9.789, 9.812], [5.906, 7.376, 7.934], [1.712, 2.771, 19.859], [8.946, 8.182, 19.91], [8.382, 1.706, 17.848], [8.852, 7.025, 23.514], [3.62, 5.405, 18.669], [1.848, 8.279, 21.93], [0.175, 9.316, 20.337], [1.851, 0.304, 22.125], [3.6, 9.691, 22.414], [5.35, 8.279, 21.932], [9.12, 8.364, 16.343], [0.104, 5.875, 23.938], [3.6, 3.068, 23.885], [8.851, 5.552, 22.128], [0.101, 8.315, 23.887], [5.349, 3.028, 21.929], [7.097, 3.067, 23.884], [7.1, 8.317, 23.89], [3.602, 0.628, 23.938], [7.143, 9.413, 20.27], [3.655, 4.142, 20.301], [5.407, 9.323, 18.355], [3.601, 4.44, 22.414], [0.101, 9.69, 22.416], [8.578, 7.557, 14.571], [10.331, 2.481, 15.276], [0.101, 3.066, 23.883], [7.1, 0.628, 23.943], [1.851, 3.03, 21.929], [10.436, 6.924, 16.954], [6.96, 4.211, 16.41], [3.601, 5.877, 23.941], [3.516, 9.496, 20.271], [8.85, 8.279, 21.932], [5.353, 0.304, 22.124], [0.247, 5.401, 18.503], [3.422, 1.633, 19.618], [5.35, 5.554, 22.125], [7.315, 2.03, 15.184], [7.1, 9.69, 22.418], [9.094, 4.718, 14.928], [1.852, 7.024, 23.512], [5.355, 2.706, 19.78], [1.825, 4.078, 18.322], [5.513, 7.871, 19.784], [8.85, 0.303, 22.129], [7.12, 1.535, 20.007], [5.351, 1.775, 23.512], [3.683, 6.91, 20.126], [8.85, 1.775, 23.514], [5.35, 7.025, 23.514], [7.099, 5.878, 23.938], [8.691, 9.17, 18.184], [7.142, 0.104, 18.493], [7.357, 6.876, 19.678], [0.101, 0.627, 23.939], [1.852, 1.776, 23.512], [0.064, 4.217, 20.274], [0.078, 1.732, 19.654], [1.874, 8.11, 19.87], [7.099, 4.441, 22.414], [5.449, 1.332, 18.048], [0.102, 4.44, 22.413], [9.115, 4.2, 18.063], [7.037, 4.083, 20.061], [3.198, 6.054, 16.362], [8.846, 2.749, 19.688], [1.853, 5.554, 22.122], [8.796, 3.004, 16.285], [3.597, 8.318, 23.884], [8.85, 3.029, 21.93], [3.706, 10.492, 18.442], [2.256, 9.054, 18.106], [1.839, 7.709, 16.655], [0.25, 3.706, 13.629], [2.529, 5.601, 11.303], [5.086, 3.891, 18.158], [7.627, 5.919, 15.03], [5.29, 6.467, 18.277], [2.611, 0.802, 16.842], [5.075, 0.787, 15.326], [1.746, 4.766, 14.381], [5.507, 2.699, 16.396], [3.505, 5.204, 14.696], [1.83, 0.04, 15.305], [4.112, 3.563, 15.327], [2.786, 8.921, 15.271], [7.481, 9.928, 16.198], [6.725, 0.281, 14.668], [0.317, 9.444, 15.929], [7.764, 6.666, 16.802], [5.291, 8.564, 11.854], [4.087, 0.515, 12.135], [6.915, 5.305, 18.286]]}, "structure_after_r2SCAN": {"cell_angstrom": [10.5, 10.5, 29.0], "elements": "Si O O O O O O O O O Si Si O Si O O O O O Si O O Si Si Si O O Si O O O O O Si Si Si Si O O O Si O Si O O Si O Si O O O O O O O Si Si O O Si O Si Si O O Si O O O O O Si Hf Hf O Hf Hf O O O Hf O Hf O O O O O O O O O O O Hf Hf O O O O O O O O O O O Hf O O O Hf O Hf Hf O Hf O O Hf O Hf Hf O O Hf O O Hf O O Hf Hf O Hf O O O Hf O Hf O O Hf O Sc Sc O O Te O O O O Sc Te Te O O O Te O O O O Sc", "tags": "0100100000001111101000011001101000111101010101101010101100100110000111101112121222122222222111221122211212211212121112121222111221112121111212211111111111111111111111", "positions_angstrom": [[1.001, 0.464, 6.055], [0.753, 9.173, 9.764], [0.733, 9.462, 5.428], [10.414, 1.648, 5.713], [2.635, 9.032, 11.652], [9.079, 9.995, 8.392], [3.467, 5.588, 7.267], [7.79, 6.24, 5.067], [2.524, 7.428, 5.442], [0.857, 7.606, 7.38], [3.625, 1.691, 6.518], [9.263, 5.832, 5.649], [8.963, 1.679, 12.184], [4.098, 9.59, 11.406], [6.307, 1.881, 12.131], [7.529, 4.079, 11.923], [5.26, 4.936, 10.675], [1.061, 4.887, 7.616], [0.209, 10.087, 12.147], [0.24, 6.236, 8.009], [2.949, 3.075, 7.005], [9.174, 3.035, 7.746], [0.988, 7.881, 5.777], [6.881, 5.129, 10.845], [3.678, 4.507, 10.772], [4.939, 6.402, 5.118], [7.831, 2.153, 5.689], [10.472, 1.158, 11.669], [0.363, 6.231, 9.616], [4.55, 7.909, 7.199], [4.904, 1.834, 9.943], [6.599, 3.22, 7.746], [0.977, 0.293, 7.66], [2.572, 4.368, 7.879], [7.714, 2.492, 11.563], [0.07, 10.4, 8.947], [0.932, 5.969, 11.149], [7.415, 9.042, 10.27], [10.41, 6.859, 5.057], [10.897, 6.714, 19.47], [3.802, 6.824, 6.234], [7.844, 2.336, 9.956], [9.294, 2.764, 6.123], [7.705, 4.838, 9.462], [5.089, 1.95, 5.851], [6.369, 7.915, 10.809], [3.048, 4.018, 9.37], [7.906, 3.385, 8.724], [1.049, 2.116, 12.298], [3.947, 0.714, 7.752], [2.424, 6.478, 18.073], [9.305, 6.053, 7.274], [10.465, 1.112, 10.025], [6.349, 5.993, 7.229], [0.162, 4.834, 11.916], [4.771, 1.913, 11.557], [7.565, 9.588, 8.722], [6.233, 4.165, 5.292], [0.693, 7.44, 11.824], [6.339, 5.727, 5.622], [6.504, 0.295, 8.497], [4.966, 0.547, 8.962], [1.042, 8.928, 11.348], [2.498, 0.951, 5.607], [7.126, 8.416, 7.704], [6.422, 2.822, 6.159], [9.533, 4.225, 5.397], [7.117, 6.624, 11.456], [5.621, 7.282, 9.512], [3.85, 3.234, 11.829], [4.408, 9.801, 9.83], [5.906, 7.376, 7.934], [2.193, 2.66, 19.517], [9.414, 8.059, 19.58], [8.848, 1.585, 17.556], [9.339, 6.888, 23.178], [4.087, 5.306, 18.357], [2.335, 8.142, 21.594], [0.655, 9.184, 19.993], [2.338, 0.167, 21.788], [4.088, 9.554, 22.077], [5.838, 8.142, 21.596], [9.572, 8.275, 16.019], [0.591, 5.738, 23.602], [4.088, 2.931, 23.549], [9.338, 5.415, 21.792], [0.588, 8.178, 23.55], [5.836, 2.892, 21.592], [7.584, 2.93, 23.548], [7.587, 8.18, 23.553], [4.089, 0.491, 23.602], [7.615, 9.295, 19.941], [4.131, 4.026, 19.97], [5.881, 9.223, 18.015], [4.088, 4.303, 22.077], [0.588, 9.553, 22.08], [9.002, 7.446, 14.258], [10.771, 2.373, 15.086], [0.588, 2.93, 23.547], [7.587, 0.491, 23.607], [2.338, 2.893, 21.592], [10.908, 6.848, 16.601], [7.388, 4.117, 16.108], [4.089, 5.74, 23.605], [4.021, 9.362, 19.927], [9.337, 8.142, 21.596], [5.84, 0.167, 21.788], [0.723, 5.279, 18.15], [3.897, 1.515, 19.311], [5.837, 5.417, 21.789], [7.708, 1.899, 14.911], [7.587, 9.553, 22.082], [9.513, 4.616, 14.674], [2.339, 6.887, 23.176], [5.835, 2.594, 19.463], [2.311, 3.967, 17.974], [5.962, 7.776, 19.45], [9.337, 0.166, 21.793], [7.605, 1.42, 19.709], [5.838, 1.638, 23.176], [4.138, 6.786, 19.804], [9.338, 1.638, 23.177], [5.837, 6.888, 23.178], [7.586, 5.741, 23.602], [9.148, 9.055, 17.857], [7.606, -0.01, 18.184], [7.819, 6.77, 19.351], [0.588, 0.49, 23.603], [2.339, 1.64, 23.176], [0.563, 4.11, 19.931], [0.557, 1.626, 19.322], [2.338, 7.99, 19.527], [7.586, 4.304, 22.077], [5.927, 1.244, 17.757], [0.589, 4.304, 22.077], [9.561, 4.096, 17.753], [7.509, 3.973, 19.738], [3.725, 6.037, 15.996], [9.328, 2.629, 19.382], [2.341, 5.418, 21.786], [9.188, 2.882, 16.021], [4.084, 8.181, 23.548], [9.337, 2.892, 21.594], [4.184, 10.395, 18.119], [2.758, 8.933, 17.774], [2.311, 7.63, 16.31], [0.619, 3.659, 13.505], [2.609, 5.651, 11.232], [5.538, 3.792, 17.841], [8.06, 5.828, 14.743], [5.753, 6.37, 17.96], [2.996, 0.744, 16.606], [5.455, 0.682, 15.133], [2.153, 4.72, 14.199], [5.91, 2.638, 16.108], [3.927, 5.152, 14.352], [2.206, 0.033, 15.059], [4.588, 3.54, 14.963], [3.169, 8.927, 14.949], [7.882, 9.816, 15.891], [7.067, 0.175, 14.419], [0.722, 9.422, 15.672], [8.227, 6.562, 16.503], [5.297, 8.56, 11.862], [4.157, 0.537, 12.154], [7.384, 5.209, 17.992]]}, "run_times": ["melt and quench of 2 cells with the learned potential PET-MAD, 64 runs (166 atoms): 2,055 to 4,814 s each on 4 vCPUs (AMD EPYC, Intel Xeon).", "r²SCAN relaxation, 128 runs (166 atoms): 116 to 928 s each on 16 vCPUs (AMD EPYC, Intel Xeon).", "HSE06 single point, 4 runs (166 atoms): 445 to 542 s each on 16 vCPUs (AMD EPYC)."]}